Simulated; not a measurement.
{"formula": "CaCo4O8", "space_group": "C2/m", "property": "altermagnetism and spin splitting", "method": {"name": "r²SCAN+U (U = 2.3 eV on Co)", "program": "dft", "known_error": "Its classing of a given order agreed with a second analysis for all 137 antiferromagnets in our tests, and r²SCAN overstated the largest splitting by 40% in the one metal that we set against photoemission (Yang et al., arXiv:2405.12575)."}, "notes": ["These values belong to the calculated collinear order, which may well not be the real one, and another order would have others.", "A mean splitting is over a k-mesh with points where symmetry allows no splitting, which in our tests made it typically 5% too low, and can hide most of a small one.", "The remaining notes are on the crystal's structure and ground state.", "In our tests on oxides, the gap in r²SCAN with a U missed measured ones by 0.5 eV on average, and was about as often too wide as too narrow.", "r²SCAN+U can choose the wrong magnetic order, or give one to a crystal that really has none.", "With a U, an order of the d orbitals can distort a crystal far more than it really does."], "values": {"is_altermagnet": true, "largest_spin_moment_within_a_sphere_μB": 1.02, "wave_type": "d", "mean_splitting_in_the_top_1_eV_of_filled_states_eV": 0.031, "mean_splitting_in_the_bottom_1_eV_of_empty_states_eV": 0.038, "largest_splitting_in_those_filled_states_eV": 0.146, "is_clearly_below_other_sorts_of_order": false, "best_other_order_less_best_altermagnet_meV_per_magnetic_atom": -0.1}, "structure": {"cell": {"a": 9.686, "b": 5.616, "c": 6.324, "beta": 119.72}, "sites": [["Ca", "2a", 0, 0, 0], ["Co", "2c", 0, 0, 0.5], ["Co", "2d", 0, 0.5, 0.5], ["Co", "4f", 0.25, 0.25, 0.5], ["O", "4i", 0.2252, 0, 0.6719], ["O", "4i", 0.2728, 0, 0.3197], ["O", "8j", 0.0284, 0.2492, 0.3217]], "relaxed_in": "r²SCAN+U (U = 2.3 eV on Co)", "starting_structure": "a calculated one from the Materials Project"}, "ground_state": {"method": "r²SCAN+U", "program": "dft", "energy_above_hull_meV_per_atom": 38, "magnetic_order": "antiferromagnetic"}, "notes_on_the_results": {"notes": ["In the calculated order, spins are opposed in all of the Co3–Co3 pairs at 2.81 Å. An element's sites are numbered as they come in the structure. The real crystal's pattern can be another.", "It is an altermagnet, of d-wave type. No translation or inversion takes one spin's atoms to the other's, but a twofold rotation does. So the two spins' bands are split, with a sign that changes across two surfaces through Γ. Of the orders that were searched, the best that isn't an altermagnet lies within 0.5 meV per magnetic atom of it, which is too close to rank. That compares the best order of each sort on the structure and k-points of the search's rougher runs, and so leaves out what each gains by relaxing. An order that alternates from cell to cell is no altermagnet. For each of the 5 distinct ways to double the cell, the one that is most like this order was also run, with no atom moved from this order's own relaxed structure. The lowest of those, which alternates across the (001) planes, lies within 0.5 meV per magnetic atom of it, which is too close to rank. The energy that is given for the best other order counts the lowest of the doubled cells too.", "The splittings leave out spin–orbit coupling, and are between each band and the same band of the other spin at its k-point. The largest splitting found in the top 1 eV of the filled states is 0.15 eV, between −0.96 and −0.81 eV from the valence top, at a point near k = (0.27, 0.42, −0.47). Bands are paired in order of energy, which understates a splitting where they cross. Here k is in the reciprocal axes of the conventional cell.", "Its class and wave type belong to the distorted crystal, and can be others in space group R-3m, with which the relaxation began.", "The remaining notes are on the crystal's structure and ground state.", "The crystal's relaxation began in space group R-3m with 13 atoms in the primitive cell, and didn't keep that symmetry."]}, "run_times": {"this_property": ["r²SCAN+U single point, 6 runs (spin-polarised): from 23 s (13 atoms, 6×6×6 k-mesh) to 2.8 min (26 atoms, 108 k-points) on 16 vCPUs (AMD EPYC), summing to 8.6 min."]}}